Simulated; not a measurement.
{"formula": "Au8Zn2Si", "space_group": "Cm", "property": "orbital make-up of the electronic states", "method": {"name": "r²SCAN, with Löwdin's projections of the states", "program": "our DFT code", "known_error": "In our tests on 61 crystals, our DFT code and VASP agreed within 0.05 eV on a centre and 1 point on a share nine times in ten, but another choice of orbitals often changes a share by 10 to 60% of itself, and typically moves a centre by 0.1 eV, or by 0.3 for an early metal's d and 0.7 for a metal's p."}, "notes": ["Our DFT code projects the states on free atoms' orbitals, made orthogonal by Löwdin's method, and our own script averages over energy, so counts and shares are approximate.", "A shell's centre is the mean energy of the middle 80% of its filled states, over all its element's atoms, and its marks are the means around their 10% and 90% points. Its count includes its share of the bonds, so a formally empty shell has one too.", "In our tests against measurement (in arXiv:1505.05245 and arXiv:2007.11150), r²SCAN put the d states of Zn and Cd 1.6 to 3.2 eV too high.", "Energies are from the Fermi level, and states are counted down to −12 eV, or −17 for Zn 3d and Si 3p. A shell may have gaps between its marks, so its centre is a mean and needn't be a level. Weight in a distant band can pull a mark far out, and the centre too.", "Densities of states are of both spins, and are converged to about 5%, except beside narrow peaks and in dips. Those at the Fermi level are averaged over about 0.1 eV, so beside a steep edge they take in its tail.", "These states are calculated without spin–orbit coupling, which would split Au 5d."], "caution": "Some of these results are doubtful; see the notes after them.", "values": {"filled_shells": {"Au 5d": {"electrons_per_atom": 9.7, "centre_eV": -4.87, "lower_mark_eV": -6.9, "upper_mark_eV": -3.1}, "Zn 3d": {"electrons_per_atom": 10.0, "centre_eV": -7.72, "lower_mark_eV": -8.0, "upper_mark_eV": -6.6}, "Si 3p": {"electrons_per_atom": 3.3, "centre_eV": -4.93, "lower_mark_eV": -8.2, "upper_mark_eV": -1.0}}, "states_at_the_fermi_level_per_eV_per_atom": 0.22, "mean_states_per_eV_per_atom_in_ranges_from_the_fermi_level": {"−1.5 to 0 eV": 0.26, "−0.3 to 0 eV": 0.22, "0 to 0.3 eV": 0.23, "0 to 1.5 eV": 0.28}, "shares_at_the_fermi_level_percent": {"Au 5d": 19, "Si 3p": 9, "the rest": 71}, "states_at_the_fermi_level_per_eV_per_atom_of_its_element": {"Au 5d": 0.057, "Zn 3d": 0.003, "Si 3p": 0.22}}, "structure": {"cell": {"a": 7.15, "b": 12.816, "c": 4.631, "beta": 115.24}, "sites": [["Au", "2a", 0, 0, 0], ["Au", "2a", 0.4912, 0, 0.4407], ["Au", "4b", 0.1141, 0.3711, 0.0308], ["Au", "4b", 0.1876, 0.1094, 0.5819], ["Au", "4b", 0.3626, 0.3038, 0.6915], ["Zn", "4b", 0.299, 0.1888, 0.1602], ["Si", "2a", 0.8449, 0, 0.4176]], "relaxed_in": "r²SCAN", "starting_structure": "a calculated one from the Alexandria database"}, "ground_state": {"method": "r²SCAN", "program": "our DFT code", "energy_above_hull_meV_per_atom": 43, "magnetic_order": "none"}, "notes_on_the_results": {"notes": ["Within 1.5 eV of the Fermi level the density of states, per eV and atom and averaged over about 0.1 eV, is highest (0.36) at −1.45 eV. Within 1.5 eV of the Fermi level it is lowest (0.21) at −0.90 eV.", "The rest of the states lies in shells that aren't named, such as most elements' outer s, or in no orbital, as between the atoms. At the Fermi level it is so large that the named shells are a poor description. Most metals' empty p shells aren't projected on, so their neighbours' counts and shares take in part of that weight."]}, "run_times": {"this_property": ["Our DFT code, r²SCAN single point with density of states (11 atoms, 9×9×9 k-mesh, 16×16×16 k-mesh for the density of states): 4.9 min on 16 vCPUs (Intel Xeon)."]}}